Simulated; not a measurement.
{"formula": "Cd4BeS5", "space_group": "I-4", "property": "surface energy and band edges", "of": {"face": "(1 0 0)", "termination": "S, with Cd at 1.00 Å and Cd at 1.94 Å beneath it as cut"}, "method": {"name": "r²SCAN on a slab, with HSE06 for the band edges that are marked so", "program": "dft", "known_error": "In our tests on ten faces, ionisation energies were on average 0.4 eV off in HSE06 and 0.8 in r²SCAN, and up to 1.1 and 1.7 too low (MgO), and seven faces' affinities 0.3 and 0.4 eV off on average, and up to 0.9 and 1.2; the surface energy is untested."}, "notes": ["The band edges are the crystal's own, and leave out the face's states in the gap.", "The cut isn't flat, but goes round some atoms.", "The cut breaks 7.9 Cd–S (2.54 Å) and 3.9 Be–S (2.14 Å) bonds per nm², for the two new faces together.", "The slab is bare and stoichiometric. A learned potential (PET-OMat) chose its cut and starting positions, from which r²SCAN relaxed it, with its middle held. A reconstruction may have been missed.", "The remaining notes are on the crystal's structure and ground state.", "The gap in r²SCAN is typically 20 to 30% too narrow, by our tests."], "values": {"surface_energy_J_per_m2": 0.81, "ionisation_energy_eV": 7.36, "electron_affinity_eV": 5.32, "ionisation_energy_hse06_eV": 7.77, "electron_affinity_hse06_eV": 5.17, "gap_at_face_eV": 0.99, "filled_surface_states_above_valence_top_eV": 1.05, "tensile_surface_stress_averaged_over_directions_N_per_m": 0.3, "outer_atoms_move_out_from_slab_middle_A": {"S": 0.21}}, "structure": {"cell": {"a": 8.922, "c": 5.691}, "sites": [["Cd", "8g", 0.1045, 0.2902, 0.4999], ["Be", "2a", 0, 0, 0], ["S", "2c", 0, 0.5, 0.25], ["S", "8g", 0.0837, 0.8217, 0.786]], "relaxed_in": "r²SCAN", "starting_structure": "a calculated one, made by putting other elements into a structure from the Materials Project or the Crystallography Open Database and relaxing it with the learned potential PET-OMat", "slab": {"atoms": 50, "thickness_A": 22.3, "surface_cell": {"a": 5.69, "b": 8.92, "gamma": 90.0}}}, "ground_state": {"method": "r²SCAN", "program": "dft", "energy_above_hull_meV_per_atom": 25, "magnetic_order": "none"}, "notes_on_the_results": {"notes": ["Another cut of this face gives 0.76 J/m²."]}, "run_times": {"this_property": ["The learned potential PET-OMat, first guess at the structure, which DFT may not use (10 atoms): 9 s on 4 vCPUs (Intel Xeon).", "The learned potential PET-OMat, screening and relaxations of candidate slabs, 4 runs (at most 128 atoms): from 51 s (1 face) to 8.1 min (15 faces) on 16 vCPUs, summing to 12 min.", "r²SCAN relaxation in a fixed cell, 8 runs (cell with vacuum): from 26 s (30 atoms, 6 k-points, 6 steps) to 69 s (90 atoms, 3 k-points, 5 steps) on 16 vCPUs (AMD EPYC), summing to 6.1 min.", "r²SCAN single point, 16 runs: from 19 s (60 atoms, 2 k-points, cell with vacuum) to 3.1 min (50 atoms, 64 k-points, cell with vacuum) on 16 vCPUs (AMD EPYC), summing to 16 min.", "r²SCAN single point, 6 runs: from 15 s (10 atoms, 72 k-points) to 41 s (30 atoms, 6 k-points, cell with vacuum) on 4 vCPUs (AMD EPYC), summing to 2.7 min.", "r²SCAN single point with band energies, 4 runs (cell with vacuum): from 94 s (50 atoms, 12 k-points, bands at 22 k-points) to 4.4 min (90 atoms, 6 k-points, bands at 17 k-points) on 16 vCPUs (AMD EPYC), summing to 11 min.", "r²SCAN single point with band energies (10 atoms, 45 k-points, bands at 1 k-point): 11 s on 4 vCPUs (AMD EPYC).", "HSE06 single point (10 atoms, 45 k-points): 15 s on 16 vCPUs (AMD EPYC).", "HSE06 single point, 4 runs (cell with vacuum): from 9.2 min (30 atoms, 6 k-points) to 23 min (60 atoms, 3 k-points) on 16 vCPUs (AMD EPYC), summing to 58 min.", "Together these used 28 vCPU-hours.", "These runs were for 6 cuts of its faces together."]}}